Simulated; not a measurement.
{"formula": "Cu5SnAs", "space_group": "P4/mmm", "property": "Mössbauer parameters", "of": {"nucleus": "119Sn"}, "method": {"name": "r²SCAN", "program": "dft", "known_error": "In our tests its isomer shifts missed 27 measured ones by 0.12 mm/s on average, and its splittings were typically a quarter off, and too large for tin(II)."}, "notes": ["The parameters are for atoms at rest. Velocities are for the γ ray of 23.87 keV. The splitting has the sign of eQVzz, for the excited level's tabulated quadrupole moment Q of −132 mb (Stone, IAEA, INDC(NDS)-0833, 2021).", "The isomer shift is against CaSnO₃ or SnO₂, from the density at the nucleus by a straight line that is fitted to the measured shifts of 27 sites. How well it ranks similar crystals hasn't been tested.", "Spin–orbit coupling is left out, which can move the gradients at and beside Sn. In our tests it moved some heavy elements' by next to nothing, and Bi's in Bi₂Se₃ by over half.", "The remaining notes are on the crystal's structure and ground state.", "r²SCAN puts grey tin, the reference for Sn, about 0.1 eV per atom too far below white tin, the metal (against the real difference in Mehl et al., arXiv:2010.07168). So a metal's formation energy can be about 0.1 eV too high for each Sn atom, as our fit to measured intermetallics also finds, with a wide scatter. That changes its energy above the hull only where elemental Sn is a competing phase."], "values": {"sites": {"Sn": {"isomer_shift_mm_per_s": 1.59, "quadrupole_splitting_mm_per_s": 0.84, "Vzz_1e21_V_per_m2": -10.1, "asymmetry": 0, "Vzz_axis": "along c"}}}, "structure": {"cell": {"a": 4.008, "c": 6.342}, "sites": [["Cu", "1a", 0, 0, 0], ["Cu", "4i", 0, 0.5, 0.2805], ["Sn", "1c", 0.5, 0.5, 0], ["As", "1b", 0, 0, 0.5]], "relaxed_in": "r²SCAN", "starting_structure": "a calculated one from the Alexandria database"}, "ground_state": {"method": "r²SCAN", "program": "dft", "energy_above_hull_meV_per_atom": 86, "magnetic_order": "none"}, "notes_on_the_results": {"notes": ["By Löwdin's projections, Sn's valence shell holds 1.53 s and 3.54 p electrons, of which the p orbital along the axis of Vzz holds 1.28 electrons, and the two across it 1.13 each on average. These counts move charge from anions to cations, so they compare only between sites with like neighbours, and to about 0.03 electron. In our tests an imbalance of under 0.2 electron followed the gradient poorly. In a few test crystals an s electron was worth about +3.6 mm/s of shift, and a p electron −0.4."]}, "run_times": {"this_property": ["r²SCAN single point with electric field gradients (7 atoms, 3,600 k-points): 9 s on 16 vCPUs (AMD EPYC).", "r²SCAN single point with electric field gradients (7 atoms, 1,694 k-points): 45 s on 4 vCPUs (Intel Xeon).", "r²SCAN single point (7 atoms, 864 k-points): 38 s on 4 vCPUs (Intel Xeon).", "Together these used 7.9 vCPU-minutes."]}}